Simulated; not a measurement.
{"formula": "Mn3FeO8", "space_group": "R-3m", "property": "a calculation that gave no result", "of": {"calculation": "magnetocrystalline anisotropy", "settings": {"functional": "r2SCAN", "self-consistent": false}}, "method": {"name": "magnetocrystalline anisotropy, for the crystal as relaxed in r²SCAN+U+rVV10 (U = 1.7 eV on Mn and 2.5 eV on Fe)", "program": "dft"}, "notes": ["The remaining notes are on the crystal's structure and ground state.", "In our tests on oxides, the gap in r²SCAN with a U missed measured ones by 0.5 eV on average, and was about as often too wide as too narrow.", "r²SCAN+U+rVV10 can choose the wrong magnetic order, or give one to a crystal that really has none."], "caution": "The crystal's structure or ground state is in some doubt; see the notes after the results.", "structure": {"cell": {"a": 5.709, "c": 13.243}, "sites": [["Mn", "9d", 0.5, 0, 0.5], ["Fe", "3b", 0, 0, 0.5], ["O", "6c", 0, 0, 0.238], ["O", "18h", 0.1675, 0.8325, 0.0951]], "relaxed_in": "r²SCAN+U+rVV10 (U = 1.7 eV on Mn and 2.5 eV on Fe)", "starting_structure": "a calculated one from the Alexandria database"}, "ground_state": {"method": "r²SCAN+U+rVV10", "program": "dft", "energy_above_hull_meV_per_atom": 147, "magnetic_order": "ferromagnetic", "kind_of_order_is_decided_in_this_method": false}, "notes_on_the_results": {"notes": ["The anisotropy is not settled, since the spins' response to spin–orbit coupling comes out unstable. An unstable response may be the method's fault, or the calculated collinear order may be no minimum.", "The remaining notes are on the crystal's structure and ground state.", "Another structure of this formula, one from the Materials Project in space group P6_3mc, lies 32 meV per atom below the crystal.", "The magnetic order is undecided, since the lowest states are too close to rank with confidence.", "The gap depends on the order: in r²SCAN+U+rVV10 and on the same k-points, another state, with opposed spins and no net moment, has a gap that is 0.23 eV wider."]}, "run_times": {"this_calculation": ["r²SCAN single point with force-theorem magnetic anisotropy, stopped by an error, 3 runs (12 atoms, 4×4×4 k-mesh, spin-polarised): 12 to 31 s each on 16 vCPUs, summing to 58 s."]}}